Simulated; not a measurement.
{"formula": "V(SH)S", "space_group": "P2_1/m", "property": "band gap and magnetic moments under pressure", "method": {"name": "r²SCAN+rVV10, from cells of slightly less and more volume with the shape and atoms relaxed, at 0 K", "program": "dft", "known_error": "In our tests of r²SCAN on nine mostly stiff crystals without moments, the gap's dE/d ln V was on average 1.0 eV from the measured one and its dE/dP 7 meV per GPa, though a soft crystal's error per GPa can be many times that, and those tests say nothing of a magnet's slopes."}, "notes": ["Its molecules, chains or layers are only weakly bound to one another, so the modulus, and any slope per GPa, is rough.", "The remaining notes are on the crystal's structure and ground state.", "Without a U, the gap in r²SCAN+rVV10 of a compound with moments on an open d shell can be several times too narrow.", "r²SCAN+rVV10 can choose the wrong magnetic order, or give one to a crystal that really has none."], "caution": "Some of these results are doubtful; see the notes after them.", "values": {"gap_slope_with_pressure_meV_per_GPa": -6.9, "gap_slope_with_log_volume_eV": 0.24, "least_direct_gap_slope_with_log_volume_eV": 0.08, "log_moment_slope_with_log_volume": 0.2, "hydrostatic_bulk_modulus_GPa": 34.6}, "structure": {"cell": {"a": 5.965, "b": 3.564, "c": 6.568, "beta": 106.8}, "sites": [["V", "2e", 0.2061, 0.25, 0.005], ["H", "2e", 0.7241, 0.25, 0.3976], ["S", "2e", 0.6429, 0.25, 0.1808], ["S", "2e", 0.8408, 0.25, 0.765]], "relaxed_in": "r²SCAN+rVV10", "starting_structure": "a calculated one from the Alexandria database"}, "ground_state": {"method": "r²SCAN+rVV10", "program": "dft", "energy_above_hull_meV_per_atom": 19, "band_gap_eV": 0.81, "magnetic_order": "antiferromagnetic", "kind_of_order_is_decided_in_this_method": false}, "notes_on_the_results": {"notes": ["With 2% less and more volume (steps of 0.02 in ln V), and the shape and atoms relaxed, in the same magnetic order, the pressure changes by +0.76 and −0.63 GPa, which is a bulk modulus of 34.6 GPa. Each 1% of volume changes a by 0.23%, b by 0.19% and c by 0.64%, and the angles too.", "The r²SCAN+rVV10 gap changes by −5 meV when squeezed and by +4 meV when stretched, so dE/d ln V is 0.24 eV and dE/dP is −6.9 meV per GPa.", "The least direct gap changes by −2 meV when squeezed and by +1 meV when stretched, so its dE/d ln V is 0.08 eV and its dE/dP is −2.2 meV per GPa.", "The integral of the spin density's size, which is 0.60 μB per atom, changes by −0.41% when squeezed and by +0.37% when stretched, so d ln m/d ln V is 0.20.", "In this method a strain lowers the structure's energy, so it is mechanically unstable, and these results are for it with its symmetry kept.", "A slope of under 1 eV in the volume is within the method's error, so even its sign is unsure."]}, "run_times": {"this_property": ["r²SCAN+rVV10 relaxation in a fixed cell, 9 runs (16 atoms, 144 k-points, spin-polarised): from 11 s (5 steps) to 40 s (6 steps) on 16 vCPUs, summing to 2.8 min.", "r²SCAN+rVV10 single point with band energies, 3 runs (16 atoms, 144 k-points, bands at 63 k-points, spin-polarised): 9 to 23 s each on 16 vCPUs, summing to 51 s.", "Together these used 59 vCPU-minutes."]}}